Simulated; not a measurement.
{"formula": "Cu2TiS3", "space_group": "C2/m", "property": "Seebeck coefficient against doping and temperature", "of": {"carriers": "holes"}, "method": {"name": "Boltzmann equation at a constant relaxation time, on r²SCAN's bands with spin–orbit coupling", "program": "The DFT code and BoltzTraP2 26.3.1", "known_error": "In our tests on 18 doped crystals with gaps under 1 eV in r²SCAN, it missed 76 measured coefficients by 24 μV/K in the median, and nine in ten by under 100. Our checks add no k-points between the lines that a note describes, so a value can occasionally be off by several times what they show, above all where many bands cross near an edge, as in a supercell."}, "notes": ["Each mass is that of one parabolic band with as many holes and the same conductivity or Seebeck coefficient. Those are of the holes alone, and count the undoped crystal's own among them.", "The values without an axis are for grains of all orientations side by side. In so low a symmetry the axes are the conductivity's principal ones, which are found anew at each doping and temperature.", "While one sign of carrier conducts, the coefficient depends on how the relaxation time changes with energy, and not on its length. The second set of values has scattering in proportion to the density of states, which in doped crystals missed measurements by more, nearly always falling short, and sometimes had the wrong sign.", "Doping only moves the Fermi level in the static crystal's bands, which is crude at 10²¹ per cm³. Phonon drag and polarons are left out, and whether the crystal can be so doped or so heated isn't calculated.", "The remaining notes are on the crystal's structure and ground state.", "r²SCAN puts Cu's and Ag's filled d levels too high, so such a compound's gap is typically 0.6 to 1.1 eV too narrow, and can close."], "caution": "Some of these results are doubtful; see the notes after them.", "values": {"net_doping_per_cm3": [1e+18, 1e+19, 1e+20, 1e+21], "seebeck_coefficient_microvolt_per_K": {"300 K": [594, 399, 215, 81], "600 K": [72, 323, 313, 144], "900 K": [25, 62, 267, 186]}, "seebeck_coefficient_with_scattering_by_density_of_states_microvolt_per_K": {"300 K": [494, 300, 124, 27], "600 K": [null, 207, 226, 84], "900 K": [-102, -73, 146, 128]}, "seebeck_coefficient_by_axis_microvolt_per_K": {"best conducting": {"300 K": [585, 389, 204, 104], "600 K": [-12, 289, 341, 166], "900 K": [-20, 19, 264, 205]}, "second": {"300 K": [613, 419, 240, 62], "600 K": [60, 333, 291, 116], "900 K": [0, 39, 255, 157]}, "third": {"300 K": [584, 388, 198, 64], "600 K": [338, 378, 295, 132], "900 K": [241, 257, 292, 178]}}, "conductivity_over_relaxation_time_1e18_per_ohm_m_s": {"300 K": [0.032, 0.31, 2.9, 19], "600 K": [0.23, 0.31, 2.1, 16], "900 K": [1.4, 1.4, 2.1, 15]}, "conductivity_over_relaxation_time_by_axis_1e18_per_ohm_m_s": {"best conducting": {"300 K": [0.038, 0.38, 3.5, 26], "600 K": [0.33, 0.41, 2.6, 24], "900 K": [2.2, 2.2, 3.1, 23]}, "second": {"300 K": [0.032, 0.32, 3.0, 20], "600 K": [0.23, 0.32, 2.2, 16], "900 K": [1.3, 1.3, 1.9, 13]}, "third": {"300 K": [0.025, 0.25, 2.3, 11], "600 K": [0.12, 0.2, 1.4, 10], "900 K": [0.6, 0.64, 1.3, 8.8]}}, "undoped_seebeck_coefficient_microvolt_per_K": {"300 K": 180, "600 K": 30, "900 K": 20}, "undoped_seebeck_coefficient_with_scattering_by_density_of_states_microvolt_per_K": {"300 K": null, "600 K": null, "900 K": -105}, "undoped_seebeck_coefficient_by_axis_microvolt_per_K": {"best conducting": {"300 K": -43, "600 K": -55, "900 K": -24}, "second": {"300 K": 193, "600 K": 15, "900 K": -4}, "third": {"300 K": 598, "600 K": 325, "900 K": 239}}, "undoped_conductivity_over_relaxation_time_1e18_per_ohm_m_s": {"300 K": 0.0017, "600 K": 0.22, "900 K": 1.4}, "undoped_conductivity_over_relaxation_time_by_axis_1e18_per_ohm_m_s": {"best conducting": {"300 K": 0.0021, "600 K": 0.34, "900 K": 2.2}, "second": {"300 K": 0.0018, "600 K": 0.23, "900 K": 1.3}, "third": {"300 K": 0.0011, "600 K": 0.11, "900 K": 0.59}}, "undoped_carriers_of_each_sign_per_cm3": {"300 K": 3.2e+16, "600 K": 5.4e+18, "900 K": 3.9e+19}, "fermi_level_below_the_valence_band_top_eV": {"300 K": [-0.11, -0.05, 0.02, 0.12], "600 K": [-0.2, -0.16, -0.05, 0.09], "900 K": [-0.22, -0.21, -0.14, 0.06]}, "conductivity_mass_in_electron_masses": {"300 K": [0.89, 0.9, 0.96, 1.5], "600 K": [1.3, 1.3, 1.4, 1.7], "900 K": [1.7, 1.7, 1.7, 1.9]}, "seebeck_mass_in_electron_masses": {"300 K": [2.2, 2.2, 2.4, 2.8], "600 K": [2.7, 2.7, 2.7, 2.9], "900 K": [2.8, 2.8, 2.8, 2.9]}, "highest_power_factor_over_relaxation_time_1e10_W_per_m_K2_s": {"300 K": 16, "600 K": 34, "900 K": 51}, "doping_at_that_power_factor_per_cm3": {"300 K": 3e+20, "600 K": 8e+20, "900 K": 1e+21}, "seebeck_coefficient_at_that_power_factor_microvolt_per_K": {"300 K": 142, "600 K": 159, "900 K": 186}, "gap_of_these_bands_eV": 0.41}, "structure": {"cell": {"a": 17.871, "b": 3.605, "c": 6.39, "beta": 93.38}, "sites": [["Cu", "4i", 0.0383, 0, 0.1761], ["Cu", "4i", 0.2952, 0, 0.5455], ["Ti", "4i", 0.3513, 0, 0.946], ["S", "4i", 0.0917, 0, 0.8541], ["S", "4i", 0.2424, 0, 0.2132], ["S", "4i", 0.4179, 0, 0.6464]], "relaxed_in": "r²SCAN", "starting_structure": "a calculated one from the Alexandria database"}, "ground_state": {"method": "r²SCAN", "program": "dft", "energy_above_hull_meV_per_atom": 20, "magnetic_order": "none"}, "notes_on_the_results": {"notes": ["The undoped crystal's own electrons and holes change the coefficient by 10 μV/K or more up to 10¹⁹ per cm³ at 600 K and up to 10²⁰ at 900 K, and the second set's often at heavier doping and lower temperature too. Those values hang on the gap, and on giving electrons and holes the same relaxation time. r²SCAN usually makes a gap too narrow.", "The bands have a gap of 0.41 eV, against a gap of 0.41 eV without spin–orbit coupling.", "Within 0.3 eV of their top, the valence bands have maxima at a point near k = (0, 0.15, 0) (2 valleys), at a point near k = (0.78, 0, −0.15) (2 valleys, 0.02 eV lower), at Γ (one valley, 0.07 eV lower), at a point near k = (0.96, 0, −0.1) (2 valleys, 0.11 eV lower) and further off at other points. Here k is in the reciprocal axes of the conventional cell. Valleys with a barrier of under 15 meV between them count as one. Where two bands cross, the interpolation can make the crossing look like a valley.", "The sums count the calculated bands' states within 1.2 eV of the band edges, with BoltzTraP2's limit on the Fermi function's argument (fd._FD_XMAX) set to 60. For the second set, our script finds the mean squared velocity at each energy in bins of 0.005 meV, on up to eight randomly shifted k-meshes.", "BoltzTraP2 interpolated the bands from 628 k-points that symmetry leaves distinct, and misses further points near the edges by about 1 meV. The crystal's lattice planes lie up to 8.9 Å apart, so each k-point near a band edge was put on a line of 16 across the zone, at right angles to those planes. As a check, the sums were repeated with lines of half as many, and with a Fourier series that is smoother from one line to the next, each time with other random shifts. That changes the given tables of Seebeck coefficients and conductivities by 3% or less, with a coefficient's size taken as at least 86 μV/K and at most 500. Any that it changes by over 5%, or doesn't give, is null, as is an axis's coefficient wherever its conductivity is. So is any mass or power factor that rests on one, or itself changes by over 10%, or whose best doping isn't settled.", "The undoped values hang on the gap, and the coefficient above all on the assumption that electrons and holes have the same relaxation time. At 900 K the two sets disagree even in its sign, so the bands alone don't settle it. At 300 K they hold only for a perfect crystal, since a real one's defects can outnumber so few carriers.", "The highest power factor is sought among the dopings of 10¹⁷ to 10²¹ per cm³ that give the coefficient the carriers' own sign, and leave the Fermi level within 0.5 eV of the gap. At 900 K it is still rising at one of those limits."]}, "run_times": {"this_property": ["r²SCAN+SOC single point with band energies, 3 runs (12 atoms, 135 k-points): from 15 s (bands at 45 k-points) to 57 s (bands at 166 k-points) on 16 vCPUs, summing to 1.8 min.", "r²SCAN+SOC single point with band energies, 2 runs (12 atoms, 135 k-points): 1.7 min (bands at 199 k-points) and 2.2 min (bands at 198 k-points) on 16 vCPUs (Intel Xeon).", "BoltzTraP2, band interpolation and Boltzmann transport, 3 runs (12 atoms, 13 bands): from 12 s to 18 s (both of those: 628 irreducible k-points) on 4 vCPUs (AMD EPYC), summing to 46 s.", "BoltzTraP2, band interpolation and search for valleys (12 atoms, 13 bands, 237 irreducible k-points): 4 s on 4 vCPUs (Intel Xeon).", "Together these used 95 vCPU-minutes."]}}